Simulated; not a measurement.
{"formula": "La2Rh2Sb", "space_group": "Immm", "property": "Mössbauer parameters", "of": {"nucleus": "121Sb"}, "method": {"name": "r²SCAN", "program": "dft", "known_error": "In our tests its isomer shifts missed 16 measured ones by 0.5 mm/s on average, and its quadrupole couplings missed 83 measured ones of various elements, three of them Sb's, by 10% in the median."}, "notes": ["The parameters are for atoms at rest. Velocities are for the γ ray of 37.13 keV. The coupling is eQVzz, for the ground level's tabulated quadrupole moment Q of −543 mb (Stone, IAEA, INDC(NDS)-0833, 2021).", "The isomer shift is against InSb, from the density at the nucleus by a straight line that is fitted to the measured shifts of 16 sites. In our tests that line put InSb itself at +0.47 mm/s, and not at zero. How well it ranks similar crystals hasn't been tested.", "Spin–orbit coupling is left out, which can move the gradients at and beside Sb. In our tests it moved some heavy elements' by next to nothing, and Bi's in Bi₂Se₃ by over half."], "structure": {"cell": {"a": 4.604, "b": 5.921, "c": 8.546}, "sites": [["La", "4i", 0, 0, 0.2941], ["Rh", "4g", 0, 0.2665, 0], ["Sb", "2b", 0, 0.5, 0.5]], "relaxed_in": "r²SCAN", "starting_structure": "a calculated one from the Alexandria database"}, "values": {"sites": {"Sb": {"isomer_shift_mm_per_s": 1.76, "quadrupole_coupling_mm_per_s": 7.61, "Vzz_1e21_V_per_m2": -17.4, "asymmetry": 0.02, "Vzz_axis": "along c"}}}, "ground_state": {"method": "r²SCAN", "program": "dft", "energy_above_hull_meV_per_atom": 68, "magnetic_order": "none"}, "notes_on_the_results": {"notes": ["By Löwdin's projections, Sb's valence shell holds 1.49 s and 3.57 p electrons, of which the p orbital along the axis of Vzz holds 1.31 electrons, and the two across it 1.13 each on average. These counts move charge from anions to cations, so they compare only between sites with like neighbours, and to about 0.03 electron. In our tests an imbalance of under 0.2 electron followed the gradient poorly. In a few test crystals an s electron was worth about −19 mm/s of shift, and a p electron +1."]}, "run_times": {"this_property": ["r²SCAN single point with electric field gradients (5 atoms, 3,456 k-points): 16 s on 16 vCPUs (AMD EPYC).", "r²SCAN single point with electric field gradients (5 atoms, 1,600 k-points): 28 s on 4 vCPUs (AMD EPYC).", "r²SCAN single point (5 atoms, 756 k-points): 22 s on 4 vCPUs (AMD EPYC).", "Together these used 7.6 vCPU-minutes."]}}